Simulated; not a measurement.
{"formula": "C32H30Cl2N6Pd", "space_group": "C2", "property": "relaxed structure and formation energy", "method": {"name": "r²SCAN+rVV10", "program": "dft", "known_error": "On molecular and organic crystals with hydrogen in our tests, none with a Hubbard U, it put 14 formation energies 0.1 eV per atom below their measured enthalpies, and made volumes 5% too small, on average. Its competing phases and elements may have used any of our builds. Put on one zero, their energies agreed within 0.13 meV per atom in nine of ten, but about one magnetic run in fifty ended in another state."}, "notes": ["The hull is built from a list of measured and predicted phases of these elements, in the same method. Most of those were relaxed by a learned potential and then loosely by DFT, which in a few left the potential's cell as it was.", "In our tests the cohesive energies of 22 transition metals missed by 0.4 eV per atom on average, and a compound carries its elements' errors in proportion.", "The formation energy leaves out zero-point energy, which matters with so much hydrogen.", "The cohesive energy is relative to free atoms, and not to free molecules.", "An organic compound can lie far above the hull and still keep, since its bonds change only over high barriers.", "The groups are judged by their atoms' distances, and leave out bonds to metals.", "A label such as N1 counts that element's sites, in the structure's order.", "The formation energy is relative to N₂ molecules, H₂ molecules, fcc Pd (ferromagnetic in r²SCAN+rVV10, unlike the real metal; the moments lower that metal by about 10 meV per Pd atom), graphite and Cl₂ molecules.", "Our list of phases has no other structure of this formula, so none was compared.", "In a crystal of molecules, the gap in r²SCAN+rVV10 was typically 35 to 45% narrower than by G₀W₀ in our tests."], "values": {"formation_energy_eV_per_atom": -0.011, "energy_above_hull_meV_per_atom": 236, "cohesive_energy_eV_per_atom": 4.98, "band_gap_eV": 3.26, "gap_is_direct": true, "least_direct_gap_eV": 3.26, "density_g_per_cm3": 1.56, "volume_Å3_per_atom": 10.12, "magnetic_order": "none", "covalent_groups_of_non_metals_per_formula_unit": {"C16H15N3": 2}, "dimensions_of_bonding": 0, "is_polar": true, "nearest_neighbours_Å": {"H–C": 1.08, "N–N": 1.31, "N–C": 1.36, "C–C": 1.39, "Pd–C": 1.97, "Pd–Cl": 2.38}, "neighbours": {"N1 and N2": "1 N at 1.31 to 1.33 Å and 2 C at 1.36 to 1.46 Å", "N3": "2 N at 1.31 and 1.33 Å (104° apart)", "H1, H2, H3, H4, H5, H6, H7, H8, H9, H10, H11, H12, H13, H14 and H15": "1 C at 1.08 to 1.09 Å", "Pd": "2 C at 1.97 Å (87° apart) and 2 Cl at 2.38 Å [PdC₂Cl₂ square]", "C1, C2, C4, C5, C6, C7, C10, C11, C12 and C16": "1 H at 1.08 to 1.09 Å and 2 C at 1.39 to 1.40 Å (C–C–C 120°)", "C3 and C15": "3 C at 1.39 to 1.50 Å", "C8": "1 N at 1.36 Å, 1 C at 1.40 Å (N–C–C 103°) and 1 Pd at 1.97 Å", "C9": "1 N at 1.36 Å and 2 C at 1.40 and 1.47 Å", "C13": "3 H at 1.09 Å and 1 N at 1.45 Å", "C14": "2 H at 1.09 Å (108° apart), 1 N at 1.46 Å and 1 C at 1.50 Å (N–C–C 112°)", "Cl": "1 Pd at 2.38 Å"}, "lowest_mixture_of_other_formulas": [{"formula": "C", "share_of_atoms": 0.415}, {"formula": "NH3", "space_group": "P2_13", "share_of_atoms": 0.225, "formation_energy_eV_per_atom": -0.365, "structure_is_from": "the Materials Project"}, {"formula": "CH4", "space_group": "I-43m", "share_of_atoms": 0.176, "formation_energy_eV_per_atom": -0.258, "structure_is_from": "the Materials Project"}, {"formula": "NH4Cl", "space_group": "P-43m", "share_of_atoms": 0.169, "formation_energy_eV_per_atom": -0.706, "structure_is_from": "the Materials Project"}, {"formula": "Pd", "share_of_atoms": 0.014}], "energy_above_that_mixture_meV_per_atom": 236}, "structure": {"cell": {"a": 16.347, "b": 8.274, "c": 11.9, "beta": 116.8}, "sites": [["N", "4c", 0.1691, 0, 0.0588], ["N", "4c", 0.1759, 0.1821, 0.1831], ["N", "4c", 0.2207, 0.1226, 0.1245], ["H", "4c", -0.0015, 0.3772, 0.8938], ["H", "4c", 0.0246, 0.54, 0.4294], ["H", "4c", 0.0466, 0.9307, 0.3103], ["H", "4c", 0.0653, 0.015, 0.6139], ["H", "4c", 0.0651, 0.6016, 0.2567], ["H", "4c", 0.1093, 0.4604, 0.8193], ["H", "4c", 0.1237, 0.6406, 0.6461], ["H", "4c", 0.143, 0.2806, 0.6769], ["H", "4c", 0.1387, 0.8688, 0.897], ["H", "4c", 0.164, 0.3883, 0.2728], ["H", "4c", 0.1918, 0.3438, 0.4814], ["H", "4c", 0.206, 0.7475, 0.3002], ["H", "4c", 0.2383, 0.8048, 0.0302], ["H", "4c", 0.2421, 0.8836, 0.7613], ["H", "4c", 0.2413, 0.9894, 0.954], ["Pd", "2a", 0, 0.8044, 0], ["C", "4c", 0.0121, 0.2979, 0.8314], ["C", "4c", 0.0124, 0.0466, 0.2827], ["C", "4c", 0.0323, 0.1486, 0.2046], ["C", "4c", 0.0504, 0.0945, 0.6749], ["C", "4c", 0.0749, 0.3448, 0.7889], ["C", "4c", 0.0861, 0.6086, 0.449], ["C", "4c", 0.0941, 0.2437, 0.7103], ["C", "4c", 0.0921, 0.9764, 0.0738], ["C", "4c", 0.0972, 0.0996, 0.1568], ["C", "4c", 0.1091, 0.6405, 0.3522], ["C", "4c", 0.1419, 0.6633, 0.5702], ["C", "4c", 0.1892, 0.7244, 0.3771], ["C", "4c", 0.1992, 0.9098, 0.9793], ["C", "4c", 0.2186, 0.3122, 0.2744], ["C", "4c", 0.222, 0.7484, 0.5954], ["C", "4c", 0.2458, 0.7775, 0.4985], ["Cl", "4c", 0.1152, 0.6008, 0.0654]], "relaxed_in": "r²SCAN+rVV10", "before_relaxation": {"source": "a measured one from the Crystallography Open Database", "space_group": "C2", "cell": {"a": 16.427, "b": 8.26, "c": 12.15, "beta": 116.21}, "sites": [["N", "4c", 0.1688, 0, 0.0597], ["N", "4c", 0.1765, 0.179, 0.1849], ["N", "4c", 0.2196, 0.1214, 0.1248], ["H", "4c", 0.0027, 0.3595, 0.8866], ["H", "4c", 0.035, 0.5502, 0.4375], ["H", "4c", 0.0471, 0.9486, 0.3106], ["H", "4c", 0.0596, 0.03, 0.6195], ["H", "4c", 0.0743, 0.605, 0.2793], ["H", "4c", 0.1079, 0.438, 0.816], ["H", "4c", 0.1256, 0.6399, 0.635], ["H", "4c", 0.1312, 0.2753, 0.6746], ["H", "4c", 0.1446, 0.9056, 0.8967], ["H", "4c", 0.1702, 0.377, 0.2759], ["H", "4c", 0.1972, 0.3271, 0.4805], ["H", "4c", 0.2109, 0.7404, 0.3222], ["H", "4c", 0.2191, 0.8081, 0.0104], ["H", "4c", 0.2435, 0.8737, 0.7524], ["H", "4c", 0.2448, 0.9774, 0.9698], ["Pd", "2a", 0, 0.8044, 0], ["C", "4c", 0.0137, 0.2913, 0.8314], ["C", "4c", 0.0159, 0.0488, 0.2848], ["C", "4c", 0.0317, 0.1486, 0.2052], ["C", "4c", 0.0473, 0.0987, 0.673], ["C", "4c", 0.0757, 0.339, 0.7889], ["C", "4c", 0.0892, 0.6082, 0.4542], ["C", "4c", 0.0907, 0.2415, 0.7067], ["C", "4c", 0.0927, 0.9772, 0.074], ["C", "4c", 0.0976, 0.097, 0.157], ["C", "4c", 0.1127, 0.639, 0.3605], ["C", "4c", 0.1432, 0.6607, 0.5717], ["C", "4c", 0.1936, 0.7206, 0.3859], ["C", "4c", 0.1966, 0.916, 0.9776], ["C", "4c", 0.2183, 0.3063, 0.2741], ["C", "4c", 0.2242, 0.7447, 0.599], ["C", "4c", 0.2479, 0.7719, 0.5031], ["Cl", "4c", 0.1147, 0.6028, 0.0722]]}}, "measured": ["Measured at 100 K: a = 16.427 Å, b = 8.260 Å, c = 12.150 Å and β = 116.21° (Hohloch et al., Dalton transactions, 2013; COD 7021733). The relaxed volume is 2.9% smaller. In the measured cell, the relaxed fractional coordinates put every atom but H within 0.11 Å of its measured place, and every H within 0.34 Å. A measured place of H is often rough, above all where it was found with X-rays, which hardly see H and put it too near the atom that it is bonded to."], "notes_on_the_results": {"notes": ["DFT reaches this structure both by itself and after a learned potential has taken the relaxation's first steps. No distortion of lower symmetry was looked for, except any that an order of spins or orbitals brings, so the crystal may be unstable against one.", "The strongest bonds, judged by their lengths, form separate PdC₃₂N₆H₃₀Cl₂ groups, and the shortest contact between those is H–H at 2.17 Å. Between atoms other than H it is N–C at 3.22 Å.", "No moments survive from a start with parallel spins.", "The band gap is direct, at the zone-boundary point k = (0, 0, 0.5). Here k is in the reciprocal axes of the conventional cell."]}, "run_times": {"relaxation_and_ground_state": ["The learned potential PET-MAD, first guess at the structure, which DFT may not use (71 atoms): 80 s on 4 vCPUs (AMD EPYC).", "r²SCAN+rVV10 single point, 2 runs (71 atoms, spin-polarised): 36 s (15 k-points) and 41 s (12 k-points) on 16 vCPUs (Intel Xeon).", "r²SCAN+rVV10 relaxation, 3 runs (71 atoms): from 43 s to 89 s (both of those: 12 k-points, 12 steps) on 16 vCPUs, summing to 3.1 min.", "r²SCAN+rVV10 single point with band energies, 2 runs (71 atoms, 16 k-points): 36 s (bands at 51 k-points) and 51 s (bands at 53 k-points) on 16 vCPUs.", "Together these used 99 vCPU-minutes."]}}